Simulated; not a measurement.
{"formula": "HfZr2Co2Pd2As4", "space_group": "Pm", "property": "Bader charges", "method": {"name": "r²SCAN, with Bader's analysis of the density", "program": "our DFT code", "known_error": "In our tests on over 100 crystals, our DFT code's and VASP's mean charges of an element differed by 0.01 e in the median, and by about 0.3 e at most, in perchlorates, where our DFT code's match a calculation with all the electrons."}, "notes": ["Sites are numbered by element in the order of the structure's list, and are given only where an element's atoms differ by 0.05 e or more.", "A Bader charge is not an oxidation state: in a salt it's usually smaller, and in an alloy it also counts how the atoms share the space.", "Our own script averages the atoms' charges, and gives any maximum of the density on a bond between two like atoms of a non-metal or metalloid to those atoms.", "Electrons between the atoms, as in an electride, count as an atom's unless the density has a maximum there.", "The values leave out spin–orbit coupling.", "The remaining notes are on the crystal's structure and ground state.", "r²SCAN puts the magnetic metals Cr, Fe and Co too low in energy beside many of their compounds, so one that has been made can seem unstable, most of all where that element is among its competing phases.", "r²SCAN can give a metal moments that are too large, or that the real one lacks, and can choose the wrong order."], "caution": "The crystal's structure or ground state is in some doubt; see the notes after the results.", "values": {"mean_charges_e": {"Hf": 1.74, "Zr": 1.63, "Co": -0.19, "Pd": -0.5, "As": -0.9}, "charges_of_unlike_sites_e": {"Pd1": -0.57, "Pd2": -0.43, "As1": -0.89, "As2": -1.12, "As3": -0.81, "As4": -0.78}, "mean_basin_volumes_Å3": {"Hf": 13.6, "Zr": 14.0, "Co": 12.7, "Pd": 18.6, "As": 20.6}}, "structure": {"cell": {"a": 6.555, "b": 3.889, "c": 7.33, "beta": 92.2}, "sites": [["Hf", "1a", 0, 0, 0], ["Zr", "1b", 0.054, 0.5, 0.6159], ["Zr", "1b", 0.5434, 0.5, 0.4716], ["Co", "1a", 0.8947, 0, 0.358], ["Co", "1b", 0.1499, 0.5, 0.2495], ["Pd", "1a", 0.3668, 0, 0.7413], ["Pd", "1b", 0.6724, 0.5, 0.8686], ["As", "1a", 0.2578, 0, 0.3925], ["As", "1a", 0.7703, 0, 0.6622], ["As", "1b", 0.2843, 0.5, 0.954], ["As", "1b", 0.7905, 0.5, 0.1934]], "relaxed_in": "r²SCAN", "starting_structure": "a calculated one from the Open Quantum Materials Database"}, "ground_state": {"method": "r²SCAN", "program": "our DFT code", "energy_above_hull_meV_per_atom": 36, "magnetic_order": "antiferromagnetic", "kind_of_order_is_decided_in_this_method": false}, "notes_on_the_results": {"notes": ["The remaining notes are on the crystal's structure and ground state.", "The magnetic order is undecided, since the lowest states are too close to rank with confidence."]}, "run_times": {"this_property": ["Our DFT code, r²SCAN single point with Bader charges (22 atoms, 240 k-points, spin-polarised): 6.2 min on 16 vCPUs (AMD EPYC)."]}}